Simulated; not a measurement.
{"formula": "Bi2O3", "space_group": "P2_1/c", "property": "Seebeck coefficient against doping and temperature", "of": {"carriers": "holes"}, "method": {"name": "Boltzmann equation at a constant relaxation time, on r²SCAN's bands with spin–orbit coupling", "program": "The DFT code and BoltzTraP2 26.3.1", "known_error": "In our only tests with gaps over 1 eV in r²SCAN, on three oxides and TiCoSb, whose gaps reach 2.2 eV, it fell short of all 14 measured coefficients, typically by a third. Our checks add no k-points between the lines that a note describes, so a value can occasionally be off by several times what they show, above all where many bands cross near an edge, as in a supercell."}, "notes": ["Each mass is that of one parabolic band with as many holes and the same conductivity or Seebeck coefficient.", "The values without an axis are for grains of all orientations side by side. In so low a symmetry the axes are the conductivity's principal ones, which are found anew at each doping and temperature.", "While one sign of carrier conducts, the coefficient depends on how the relaxation time changes with energy, and not on its length. The second set of values has scattering in proportion to the density of states, which in doped crystals missed measurements by more, nearly always falling short, and sometimes had the wrong sign.", "The highest power factor is sought among the dopings of 10¹⁷ to 10²¹ per cm³ that give the coefficient the carriers' own sign, and leave the Fermi level within 0.5 eV of the gap.", "Doping only moves the Fermi level in the static crystal's bands, which is crude at 10²¹ per cm³. Phonon drag and polarons are left out, and whether the crystal can be so doped or so heated isn't calculated.", "The remaining notes are on the crystal's structure and ground state.", "With spin–orbit coupling a gap in r²SCAN is usually too narrow, so it needn't be nearer the real one than the gap without."], "caution": "The crystal's structure or ground state is in some doubt; see the notes after the results.", "structure": {"cell": {"a": 9.309, "b": 7.342, "c": 10.114, "beta": 102.54}, "sites": [["Bi", "4e", 0.073, 0.1275, 0.1643], ["Bi", "4e", 0.2103, 0.5943, 0.0732], ["Bi", "4e", 0.2909, 0.1152, 0.9335], ["Bi", "4e", 0.4149, 0.5958, 0.8189], ["O", "4e", 0.0712, 0.1324, 0.825], ["O", "4e", 0.2163, 0.5614, 0.5748], ["O", "4e", 0.2217, 0.0466, 0.3434], ["O", "4e", 0.2683, 0.1966, 0.6136], ["O", "4e", 0.3068, 0.6419, 0.2838], ["O", "4e", 0.4187, 0.6481, 0.0304]], "relaxed_in": "r²SCAN", "starting_structure": "a calculated one from the Materials Project"}, "values": {"net_doping_per_cm3": [1e+18, 1e+19, 1e+20, 1e+21], "seebeck_coefficient_microvolt_per_K": {"300 K": [628, 430, 236, 68], "600 K": [699, 501, 304, 113], "900 K": [734, 535, 337, 140]}, "seebeck_coefficient_with_scattering_by_density_of_states_microvolt_per_K": {"300 K": [586, 388, 196, 32], "600 K": [661, 463, 266, 80], "900 K": [703, 504, 306, 114]}, "seebeck_coefficient_by_axis_microvolt_per_K": {"best conducting": {"300 K": [627, 429, 234, 63], "600 K": [692, 493, 296, 102], "900 K": [725, 526, 328, 130]}, "second": {"300 K": [629, 430, 234, 97], "600 K": [726, 528, 332, 147], "900 K": [762, 563, 365, 168]}, "third": {"300 K": [629, 431, 240, 48], "600 K": [684, 486, 287, 86], "900 K": [713, 514, 316, 113]}}, "conductivity_over_relaxation_time_1e18_per_ohm_m_s": {"300 K": [0.012, 0.12, 1.2, 9.0], "600 K": [0.0091, 0.091, 0.89, 7.2], "900 K": [0.0071, 0.071, 0.69, 5.8]}, "conductivity_over_relaxation_time_by_axis_1e18_per_ohm_m_s": {"best conducting": {"300 K": [0.017, 0.17, 1.6, 12], "600 K": [0.012, 0.12, 1.2, 9.4], "900 K": [0.0092, 0.092, 0.9, 7.3]}, "second": {"300 K": [0.01, 0.1, 0.99, 7.6], "600 K": [0.0077, 0.077, 0.76, 7.1], "900 K": [0.0068, 0.068, 0.68, 6.3]}, "third": {"300 K": [0.0089, 0.089, 0.85, 7.2], "600 K": [0.0073, 0.073, 0.71, 5.2], "900 K": [0.0052, 0.052, 0.51, 3.8]}}, "fermi_level_below_the_valence_band_top_eV": {"300 K": [-0.13, -0.07, 0.0, 0.1], "600 K": [-0.31, -0.19, -0.07, 0.08], "900 K": [-0.52, -0.34, -0.16, 0.05]}, "conductivity_mass_in_electron_masses": {"300 K": [2.4, 2.4, 2.4, 3.1], "600 K": [3.1, 3.1, 3.2, 3.9], "900 K": [4.0, 4.0, 4.1, 4.8]}, "seebeck_mass_in_electron_masses": {"300 K": [2.8, 2.8, 2.8, 2.3], "600 K": [2.5, 2.5, 2.4, 2.1], "900 K": [2.1, 2.1, 2.1, 1.8]}, "highest_power_factor_over_relaxation_time_1e10_W_per_m_K2_s": {"300 K": 7.4, "600 K": 12, "900 K": 13}, "doping_at_that_power_factor_per_cm3": {"300 K": 3e+20, "600 K": 4e+20, "900 K": 5e+20}, "seebeck_coefficient_at_that_power_factor_microvolt_per_K": {"300 K": 163, "600 K": 184, "900 K": 192}, "gap_of_these_bands_eV": 2.5}, "ground_state": {"method": "r²SCAN", "program": "dft", "energy_above_hull_meV_per_atom": 10, "magnetic_order": "none"}, "notes_on_the_results": {"notes": ["The bands have a gap of 2.50 eV, against a gap of 2.74 eV without spin–orbit coupling.", "Within 0.3 eV of their top, the valence bands have maxima at a point near k = (0.5, 0.21, 0) (2 valleys). Here k is in the reciprocal axes of the conventional cell. Valleys with a barrier of under 15 meV between them count as one. Where two bands cross, the interpolation can make the crossing look like a valley.", "The sums count the calculated bands' states within 1.2 eV of the band edges, with BoltzTraP2's limit on the Fermi function's argument (fd._FD_XMAX) set to 60. For the second set, our script finds the mean squared velocity at each energy in bins of 0.005 meV, on up to eight randomly shifted k-meshes.", "BoltzTraP2 interpolated the bands from 770 k-points that symmetry leaves distinct, and misses further points near the edges by about 1 meV. The crystal's lattice planes lie up to 9.9 Å apart, so each k-point near a band edge was put on a line of 16 across the zone, at right angles to those planes. As a check, the sums were repeated with lines of half as many, and with a Fourier series that is smoother from one line to the next, each time with other random shifts. That changes the given tables of Seebeck coefficients and conductivities by 3% or less, with a coefficient's size taken as at least 86 μV/K and at most 500.", "The remaining notes are on the crystal's structure and ground state.", "The crystal lies 10 meV per atom above another structure of this formula, a measured one (COD 1526458) in space group P2_1/c too but with its atoms arranged differently.", "The ground state's band edges weren't searched for again with spin–orbit coupling, so its gap with that may be too wide.", "Without spin–orbit coupling, a wide gap in r²SCAN of an oxide of Bi is typically within about 10% of the measured edge of absorption."]}, "run_times": {"this_property": ["r²SCAN+SOC single point with band energies, 4 runs (40 atoms, 18 k-points): from 95 s (bands at 22 k-points) to 3.6 min (bands at 34 k-points) on 16 vCPUs (Intel Xeon), summing to 11 min.", "r²SCAN+SOC single point with band energies, 6 runs (40 atoms, 18 k-points): from 3.7 min (bands at 104 k-points) to 11 min (bands at 103 k-points) on 16 vCPUs (Intel Xeon), summing to 40 min.", "BoltzTraP2, band interpolation and Boltzmann transport, 3 runs (40 atoms, 25 bands): from 25 s (390 irreducible k-points) to 28 s (770 irreducible k-points) on 4 vCPUs (Intel Xeon), summing to 78 s.", "BoltzTraP2, band interpolation and search for valleys (40 atoms, 25 bands, 155 irreducible k-points): 3 s on 4 vCPUs (AMD EPYC).", "Together these used 14 vCPU-hours."]}}